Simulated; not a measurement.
{"formula": "MoNiPt4", "space_group": "P2/c", "property": "altermagnetism and spin splitting", "method": {"name": "r²SCAN", "program": "dft", "known_error": "Its classing of a given order agreed with a second analysis for all 137 antiferromagnets in our tests, so it is as sure as the calculated order and structure."}, "notes": ["In the calculated order, spins are parallel out to 6.17 Å, and opposed in all of the Ni–Ni pairs at 6.95 Å and in 1/3 at 7.18 Å. The real crystal's pattern can be another.", "The values leave out spin–orbit coupling.", "The remaining notes are on the crystal's structure and ground state.", "r²SCAN can give a metal moments that are too large, or that the real one lacks, and can choose the wrong order."], "caution": "The crystal's structure or ground state is in some doubt; see the notes after the results.", "structure": {"cell": {"a": 6.949, "b": 4.76, "c": 5.365, "beta": 96.96}, "sites": [["Mo", "2e", 0, 0.0813, 0.25], ["Ni", "2f", 0.5, 0.4164, 0.25], ["Pt", "4g", 0.169, 0.4151, 0.9182], ["Pt", "4g", 0.3334, 0.0841, 0.5873]], "relaxed_in": "r²SCAN", "starting_structure": "a calculated one from the Alexandria database"}, "values": {"is_altermagnet": false, "largest_spin_moment_within_a_sphere_μB": 1.02}, "ground_state": {"method": "r²SCAN", "program": "dft", "energy_above_hull_meV_per_atom": 85, "magnetic_order": "antiferromagnetic", "kind_of_order_is_decided_in_this_method": false}, "notes_on_the_results": {"notes": ["It isn't an altermagnet, since a translation takes one spin's atoms to the other's, which makes the two spins' bands the same at every k-point. None of the orders that were searched is one.", "The remaining notes are on the crystal's structure and ground state.", "The magnetic order is undecided, since the lowest states are too close to rank with confidence."]}}